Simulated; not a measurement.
{"material": "amorphous Zr₆₉Si₃₁ oxide", "family": "amorphous high-κ oxides", "design": {"base": "Zr", "second": "Si", "second_percent": 31, "third": null, "third_percent": 0, "fourth": null, "fourth_percent": 0, "nitrogen": 0}, "nominal_atomic_percent": {"O": 66.67, "Si": 10.33, "Zr": 23.0}, "method": "One cell of this glass, which learned potentials quenched from the melt and DFT then relaxed. One cell's values scatter about the glass's. Springs kept the hot anions from pairing. So fast a quench leaves more disorder than a real glass has, and the composition may really crystallise or unmix. VASP then calculated the cells in r²SCAN+rVV10 at one k-point, without spin. A cell counts as relaxed if no force is over 0.15 eV/Å. A learned potential proposes how the ions follow a strain or a field, and directions in which it slides are pinned. That can leave one cell's modulus a fifth too high. The moduli are Voigt's averages, an upper bound. Neighbours are counted within 1.32 times the cation's usual distance to its three nearest anions, and their means are over the cations. The mean bond length averages each kind of bond's median. The formation energy is from the elements' crystals and molecules, whose runs had their own cutoff and k-meshes, with no correction. The electrons' responses are plain r²SCAN's. The spectrum is of independent electrons on a finer mesh, with the empty bands raised by HSE06's shift. Tauc's line is fitted where α is 30,000 to 200,000 per cm, and no gap is given where it ends well below the cells' lowest transitions. The index is at 633 nm, from ε∞ in a finite field, with that spectrum's dispersion.", "check_against_measurements": {"summary": "Against measurements on dense films and bulk glasses of oxides and oxynitrides, this method's mean error, and its root-mean-square error in a change, were: density 1% low and 5% (45 cases); Young's modulus 18% low and 21% (29 cases); index 1% high and 3% (34 cases); dielectric constant κ 3% low and 37% (76 cases); Tauc gap 13% low and 23% (31 cases, and 1 with no value). Over amorphous materials of all sorts, they were 1% high and 2% for 50 bond lengths, and 1% high and 13% for 53 coordination numbers. No formation energy or thermal conductivity was compared.", "properties": {"density": {"bar": "met", "least_change_taken_as_resolved": "12%"}, "Young's modulus": {"bar": "missed, with an error in a change of 21% (23% among films), against a bar of 11% and 64% for predicting no change", "least_change_taken_as_resolved": "26%"}, "refractive index": {"bar": "missed, with an error in a change of 4.1% among films, against a bar of 3.5% and 19% for predicting no change", "least_change_taken_as_resolved": "7%"}, "dielectric constant κ": {"bar": "missed, with an error in a change of 37% (45% among films), against a bar of 15% and 90% for predicting no change", "least_change_taken_as_resolved": "57%"}, "Tauc gap": {"bar": "missed, with an error in a change of 23%, against a bar of 9% and 39% for predicting no change", "least_change_taken_as_resolved": "26%"}, "mean bond length": {"bar": "missed, with an error in a change of 2.7% among films, against a bar of 2% and 22% for predicting no change", "least_change_taken_as_resolved": "4%"}, "mean coordination number": {"bar": "missed, with an error in a change of 13% (15% among films), against a bar of 10% and 69% for predicting no change", "least_change_taken_as_resolved": "17%"}}}, "known_limit": "In the comparison with measurements, five of nine films with much La or Zr had a calculated κ of 1.6 to 1.8 times the measured one, though two of LaLuO₃ had a third too little. So a rise in κ that comes from adding either may not be real.", "atoms_in_the_cell": {"O": 66, "Si": 10, "Zr": 23}, "density_g_per_cm3": 4.581, "youngs_modulus_gpa": 113.443, "mean_coordination": 5.788, "mean_bond_length_angstrom": 2.035, "formation_energy_ev_per_atom": -3.431, "static_dielectric_constant": 16.84, "refractive_index": 1.995, "tauc_gap_ev": 5.388, "bulk_modulus_gpa": 90.945, "shear_modulus_gpa": 43.899, "electronic_dielectric_constant": 3.864, "hse06_gap_between_levels_at_gamma_ev": 5.333, "failures": [], "structure_from_the_learned_potential": {"cubic_cell_side_angstrom": 10.773, "positions_angstrom": {"O": [[3.942, 9.262, 6.544], [5.83, 6.06, 3.985], [0.057, 6.672, 8.816], [7.923, 5.204, 2.978], [9.615, 3.949, 5.162], [0.496, 5.968, 6.08], [6.367, 8.796, 8.584], [3.75, 0.088, 9.013], [5.795, 3.485, 7.906], [1.665, 7.681, 10.624], [9.347, 10.277, 0.831], [9.337, 4.825, 7.578], [3.941, 4.939, 0.672], [8.163, 10.128, 3.07], [6.574, 5.52, 0.27], [6.217, 3.666, 5.153], [1.234, 0.154, 0.663], [10.03, 8.671, 4.683], [8.189, 3.132, 1.507], [9.557, 4.693, 10.683], [2.419, 7.987, 8.129], [8.015, 6.188, 5.556], [3.797, 2.816, 9.366], [6.058, 0.78, 8.463], [3.358, 8.82, 1.557], [4.319, 4.221, 3.177], [0.485, 1.328, 4.72], [4.371, 8.406, 9.815], [3.227, 6.539, 6.068], [8.195, 0.175, 5.703], [10.261, 1.878, 2.209], [9.797, 1.104, 7.811], [6.212, 1.485, 2.776], [2.512, 2.335, 3.52], [3.796, 3.343, 6.228], [8.532, 2.027, 3.956], [1.561, 7.584, 4.28], [5.303, 0.472, 5.469], [4.391, 0.748, 0.735], [9.445, 1.947, 10.302], [8.387, 10.359, 9.185], [1.366, 0.955, 8.962], [2.292, 4.88, 4.519], [7.752, 7.77, 3.494], [7.519, 3.301, 9.675], [1.215, 9.703, 6.026], [4.727, 9.236, 3.756], [4.997, 7.046, 1.878], [5.561, 3.167, 0.852], [2.247, 6.341, 1.923], [0.49, 9.315, 8.894], [8.437, 7.932, 10.05], [6.89, 0.888, 0.374], [4.236, 5.987, 9.119], [6.063, 9.247, 1.265], [7.865, 2.524, 6.714], [2.797, 1.088, 6.675], [0.446, 4.42, 2.679], [10.169, 7.785, 1.757], [5.517, 5.929, 6.657], [7.158, 5.708, 8.571], [1.197, 9.817, 3.266], [2.032, 2.643, 1.093], [6.238, 8.673, 5.761], [8.672, 8.388, 7.352], [0.635, 3.331, 6.692]], "Si": [[8.713, 3.336, 10.773], [0.786, 9.037, 4.664], [4.846, 8.665, 2.225], [7.987, 8.847, 8.724], [1.114, 7.811, 9.092], [5.014, 9.626, 5.347], [5.687, 1.621, 1.231], [1.852, 6.278, 5.258], [10.444, 4.617, 6.412], [7.425, 6.308, 4.085]], "Zr": [[5.478, 4.403, 9.756], [4.459, 4.961, 5.152], [8.404, 8.658, 1.678], [2.086, 2.537, 5.475], [5.8, 5.055, 2.02], [2.216, 10.13, 7.671], [4.566, 7.432, 7.708], [4.463, 1.922, 7.717], [8.405, 0.961, 1.962], [7.891, 1.573, 8.573], [2.474, 4.273, 2.278], [2.684, 1.416, 10.423], [8.991, 6.043, 9.335], [5.429, 10.08, 9.997], [7.246, 4.677, 6.843], [6.715, 1.767, 4.803], [9.484, 3.783, 3.082], [10.457, 0.178, 9.861], [1.34, 8.087, 1.914], [3.632, 6.9, 0.236], [8.222, 8.955, 5.415], [1.208, 1.098, 2.569], [9.667, 1.664, 5.902]]}}, "structure_relaxed_by_dft": {"cubic_cell_side_angstrom": 10.758, "positions_angstrom": {"O": [[3.909, 9.256, 6.533], [5.837, 6.063, 3.959], [10.745, 6.658, 8.853], [7.945, 5.198, 2.972], [9.57, 3.951, 5.207], [0.498, 5.963, 6.096], [6.337, 8.767, 8.559], [3.725, 0.096, 8.996], [5.825, 3.453, 7.895], [1.655, 7.669, 10.599], [9.348, 10.249, 0.825], [9.313, 4.806, 7.611], [3.979, 4.946, 0.657], [8.109, 10.117, 3.028], [6.659, 5.53, 0.265], [6.263, 3.691, 5.107], [1.237, 0.154, 0.659], [10.004, 8.667, 4.664], [8.169, 3.128, 1.537], [9.599, 4.677, 10.72], [2.378, 7.955, 8.103], [8.018, 6.229, 5.546], [3.79, 2.82, 9.332], [6.041, 0.756, 8.443], [3.339, 8.811, 1.553], [4.337, 4.217, 3.156], [0.481, 1.368, 4.701], [4.336, 8.411, 9.789], [3.243, 6.541, 6.06], [8.177, 0.127, 5.684], [10.256, 1.881, 2.203], [9.756, 1.104, 7.833], [6.191, 1.491, 2.765], [2.56, 2.308, 3.513], [3.857, 3.296, 6.166], [8.529, 1.999, 3.959], [1.556, 7.571, 4.285], [5.289, 0.472, 5.471], [4.383, 0.767, 0.72], [9.42, 1.929, 10.33], [8.343, 10.342, 9.186], [1.345, 0.965, 8.94], [2.315, 4.87, 4.529], [7.737, 7.768, 3.467], [7.561, 3.354, 9.659], [1.194, 9.717, 6.012], [4.709, 9.235, 3.748], [5.006, 7.05, 1.848], [5.581, 3.18, 0.82], [2.243, 6.328, 1.912], [0.463, 9.297, 8.879], [8.38, 7.921, 10.064], [6.891, 0.909, 0.35], [4.256, 5.99, 9.103], [6.032, 9.264, 1.24], [7.839, 2.473, 6.692], [2.778, 1.093, 6.673], [0.48, 4.372, 2.747], [10.142, 7.76, 1.754], [5.528, 5.903, 6.634], [7.109, 5.713, 8.536], [1.188, 9.805, 3.256], [2.036, 2.655, 1.087], [6.198, 8.642, 5.769], [8.659, 8.359, 7.363], [0.67, 3.347, 6.713]], "Si": [[8.726, 3.338, 0.036], [0.78, 9.026, 4.653], [4.831, 8.666, 2.213], [7.954, 8.829, 8.724], [1.073, 7.785, 9.073], [4.988, 9.615, 5.343], [5.682, 1.635, 1.216], [1.855, 6.27, 5.268], [10.432, 4.607, 6.45], [7.434, 6.304, 4.065]], "Zr": [[5.5, 4.421, 9.721], [4.479, 4.956, 5.134], [8.375, 8.639, 1.64], [2.092, 2.545, 5.46], [5.82, 5.056, 2.004], [2.196, 10.117, 7.671], [4.567, 7.423, 7.669], [4.462, 1.913, 7.694], [8.405, 0.958, 1.941], [7.853, 1.581, 8.589], [2.493, 4.275, 2.269], [2.669, 1.435, 10.393], [8.911, 5.999, 9.392], [5.404, 10.071, 9.978], [7.262, 4.663, 6.812], [6.697, 1.767, 4.786], [9.485, 3.759, 3.121], [10.434, 0.174, 9.852], [1.325, 8.078, 1.894], [3.62, 6.902, 0.221], [8.2, 8.879, 5.43], [1.222, 1.101, 2.568], [9.631, 1.599, 5.903]]}}, "run_times": ["melt and quench on the learned potential PET-MAD-S 1.6 (with VASP's single points, to correct its pressure), 6 runs (99 to 102 atoms): 3,960 to 11,798 s each on 4 vCPUs (AMD EPYC, Intel Xeon).", "r²SCAN+rVV10 relaxation in VASP, 6 runs (99 to 102 atoms): 288 to 762 s each on 16 vCPUs (AMD EPYC, Intel Xeon).", "r²SCAN response to a field in VASP, 4 runs (99 to 102 atoms): 1,722 to 2,469 s each on 16 vCPUs (AMD EPYC).", "r²SCAN+rVV10 force constants in VASP, 4 runs (99 to 102 atoms): 417 to 698 s each on 16 vCPUs (AMD EPYC, Intel Xeon).", "r²SCAN+rVV10 elastic constants in VASP, 6 runs (99 to 102 atoms): 712 to 1,103 s each on 16 vCPUs (AMD EPYC).", "HSE06 levels in VASP, 4 runs (99 to 102 atoms): 125 to 308 s each on 16 vCPUs (AMD EPYC, Intel Xeon).", "r²SCAN optical spectrum in VASP, 4 runs (99 to 102 atoms): 603 to 922 s each on 16 vCPUs (AMD EPYC)."]}